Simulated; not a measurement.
{"step": "SiH3CH3* → SiH2CH3* + H*", "face": "Cu(111)", "about": "Part of a network of reactions for the thermal atomic layer deposition of Cu on itself. The slab was cut from the crystal at rev-vdW-DF2's lattice (a = 3.608 Å), and is 6.2 Å thick, with its lowest 50% of atoms held. In rev-vdW-DF2's tests of this slab with Cl, CO and an adatom, a finer k-mesh than the energies' moved an energy of adsorption by up to 0.02 eV (1.4%), a wider cell (where the site was the same) by 0.03 eV (2.2%), and more held layers by 0.04 eV (3.0%), where the percentages are of those energies' mean size.", "method": "Plane-wave PAW DFT in our DFT code. rev-vdW-DF2 made the structures and vibrations, from starts that learned potentials proposed, and r²SCAN+rVV10, optB88-vdW and RPBE are single points on those structures. optB88-vdW is close kin to rev-vdW-DF2, so their agreement shows little, and RPBE has no dispersion, so it binds large fragments too weakly. A star marks what is adsorbed. Each fragment is alone in its cell on a clean face, where a film that grows is crowded and rough. Energies are electronic, with no zero-point energy unless they say so. The slab is Cu64, with its lowest 32 atoms held, in a cell of 0.90 nm² by 22.5 Å, with a dipole correction. Its k-mesh is 2×2 shifted for structures and 4×4 shifted for energies, which are extrapolated from a Gaussian smearing of 0.2 eV. Each energy had a search for lower electronic states. rev-vdW-DF2's also tested for a magnet, and the other methods have spin only where it found one. Wavenumbers are with the slab held still, so by the reduced mass the stretch of a bond to one of its atoms is too low, by up to about half where that atom is much the lighter. Reactants and products are each at their lowest found, and apart, from runs that aren't among those timed here. For a metal complex that any cycle doses, a whole silane, H2, O2, O3 and N2O, that is only among the forms in which it lands from the gas. Free molecules and solids were relaxed in rev-vdW-DF2 too, in cells and meshes of their own, and each method has one cutoff for them and the slab. Atoms count as bonded within 1.22 times the sum of their covalent radii plus 0.1 Å, and hollows of different stacking aren't told apart.", "search": "The learned potential PET-MAD began 18 scans and 40 guesses with the bonds half made, and refined the lowest, which it also tried at 24 other places. Another learned potential climbed from 32 copies of the lowest tops. DFT tried 4 of the lowest paths, and a lower one may exist. Moves between sites and conformers are taken to be faster than the step. One calculator jumped between all these structures, which is the likely cause of any warning on its trajectory's energy.", "known_errors": ["Against 15 barriers of small molecules on Ru, Rh, Ir and NiAl, derived from measurements (three are those of functionals that match molecular beams, one of them RPBE), the mean absolute error was 0.41 eV (46% of the mean size) in rev-vdW-DF2, 0.50 (55%) in r²SCAN+rVV10, 0.35 (39%) in optB88-vdW and 0.16 (18%) in RPBE. On average rev-vdW-DF2 put the 7 from the gas 0.56 eV (77%) too low, the 5 splittings on the surface 0.29 eV (31%) too low and the 3 recombinations 0.28 eV (22%) too high. In rev-vdW-DF2, 29 differences between them of over 0.2 eV (0.87 on average) were 58% off, and 86% had the right sign. So rev-vdW-DF2 missed our pass mark (0.2 eV and 25%, with differences under 50% off and 85% right in sign). RPBE met it. Trends between faces are barely tested. No measured case had a halogen, a precursor or a large ligand, or was on Mo or a silicide.", "A random 162 steps were searched again on PET-MAD alone, about three times as hard and from another seed. In rev-vdW-DF2 its top was over 0.1 eV lower (about 14% of a typical barrier) in 24, and that much higher in 11. Only 10 of the lower ones were converged saddles that lead to the products, and those were at most 0.5 eV lower.", "As a test of the program alone, VASP made r²SCAN+rVV10 single points on the same structures for 1099 steps of smaller fragments without spin. Its barriers differed from our DFT code's by a mean 0.004 eV (0.6% of their mean size), and by at most 0.03."], "outcome": "The top is a saddle that was converged on DFT's forces, with a negative curvature along its mode. DFT relaxations from its two sides gave the structures before and after it. Those could stop at 0.05 eV/Å, so either may be a shelf and no true minimum.", "top_above_the_reactants_eV": {"rev-vdW-DF2": 0.07, "r²SCAN+rVV10": 0.04, "optB88-vdW": 0.09, "RPBE": 0.08, "range": "0.05 eV, of values near zero (0.05 eV without RPBE)"}, "top_above_the_free_molecule_eV": {"rev-vdW-DF2": -0.33, "r²SCAN+rVV10": -0.71, "optB88-vdW": -0.21, "RPBE": 0.46, "range": "1.17 eV, 274% of their mean size (0.50 eV without RPBE)", "signs": "differ, but only by RPBE's"}, "reaction_energy_eV": {"rev-vdW-DF2": -0.4, "r²SCAN+rVV10": -0.53, "optB88-vdW": -0.35, "RPBE": -0.39, "range": "0.18 eV, 43% of their mean size (0.18 eV without RPBE)", "signs": "agree"}, "rates": {"about": "By transition-state theory, at kT/h over the highest in free energy of the top and the two sides, with no tunnelling, diffusion or count of equivalent paths. Where two fragments meet, a constant is per site, and is to be multiplied by both coverages. The adsorbate's atoms vibrate harmonically on a rigid slab, with imaginary modes and those under 50 cm⁻¹ raised to that, which understates the entropy of what is loosely bound.", "°C": [200, 300, 400], "forward": {"rev-vdW-DF2_zero_point_change_to_the_top_eV": -0.06, "rev-vdW-DF2_prefactor_over_the_top_at_300_°C_per_s": "4.9e+12", "log10_rate_constant_per_s": {"rev-vdW-DF2": [12.6, 12.7, 12.7], "r²SCAN+rVV10": [12.9, 12.9, 12.9], "optB88-vdW": [12.4, 12.5, 12.5], "RPBE": [12.5, 12.6, 12.6], "range": [0.5, 0.4, 0.4], "range_without_RPBE": [0.5, 0.4, 0.4]}}, "backward": {"rev-vdW-DF2_zero_point_change_to_the_top_eV": -0.03, "rev-vdW-DF2_prefactor_over_the_top_at_300_°C_per_s": "1.4e+13", "log10_rate_constant_per_s": {"rev-vdW-DF2": [8.4, 9.3, 9.9], "r²SCAN+rVV10": [7.4, 8.4, 9.2], "optB88-vdW": [8.8, 9.6, 10.2], "RPBE": [8.5, 9.3, 10.0], "range": [1.4, 1.2, 1.0], "range_without_RPBE": [1.4, 1.2, 1.0]}}, "from_the_gas": {"about": "Of an ideal gas that is trapped at every collision, and then either leaves or takes this step, on 15 sites a nm².", "collisions_per_site_and_s_at_10_Pa": [12000.0, 11000.0, 10000.0], "log10_chance_per_collision": {"rev-vdW-DF2": [-0.1, -0.2, -0.4], "r²SCAN+rVV10": [0.0, 0.0, 0.0], "optB88-vdW": [-0.5, -0.8, -1.0], "RPBE": [-7.5, -6.6, -6.0], "range": [7.5, 6.6, 6.0], "range_without_RPBE": [0.5, 0.8, 1.0]}}}, "in_rev-vdW-DF2": {"apart": {"SiH3CH3*": "Si to 2 Cu; H to 1 Cu (×2)", "SiH2CH3*": "Si to 3 Cu; H to 1 Cu (×2)", "H*": "H to 3 Cu"}, "along_the_path": {"before": {"eV_against_the_top_on_the_structures_mesh": -0.03, "parting_Si5–H6_Å": 1.68, "bonded": "Si to 2 Cu; H to 1 Cu (×2)"}, "top": {"eV_against_the_top_on_the_structures_mesh": 0.0, "parting_Si5–H6_Å": 1.95, "bonded": "Si to 2 Cu; H to 1 Cu (×2)"}, "after": {"eV_against_the_top_on_the_structures_mesh": -0.32, "parting_Si5–H6_Å": 2.94, "bonded": "Si to 2 Cu; H to 3 Cu; H to 1 Cu"}}, "at_the_top": {"bonds_to_the_slab_Å": {"Si5–Cu(s)": [2.33, 2.42], "H6–Cu(s)": [1.58], "H8–Cu(s)": [1.67]}, "own_bonds_Å": {"C1–H2": 1.1, "C1–H3": 1.1, "C1–H4": 1.1, "C1–Si5": 1.88, "Si5–H7": 1.5, "Si5–H8": 1.65}, "bader_charge_e": -0.04, "bader_charges_e": {"C1": -0.71, "H2": 0.02, "H3": 0.02, "H4": 0.02, "Si5": 2.05, "H6": -0.27, "H7": -0.65, "H8": -0.53}, "work_function_eV": {"clean": 5.02, "with_it": 4.49}, "d_band_centre_of_the_bonded_atoms_when_clean_eV": -2.44, "largest_move_of_a_slab_atom_Å": 0.11, "wavenumbers_cm-1": "471i 37 88 117 142 170 260 338 476 619 674 732 770 850 1186 1228 1339 1393 1395 1538 2114 2930 3008 3023", "structure_Å": "C1 0.00 0.00 3.25; H2 -0.45 -0.57 4.08; H3 0.52 0.88 3.66; H4 0.74 -0.64 2.75; Si5 -1.34 0.55 2.05; H6 -0.44 2.17 1.44; H7 -2.41 1.28 2.79; H8 -2.13 -0.87 1.77; Cu(s) -1.99 -0.73 0.11; Cu(s) -0.69 1.51 0.03"}}, "notes": ["In RPBE the reactant lies above the free molecule at this structure, so that method's rates here mean little."], "run_times": ["a search for a fragment's poses with the learned potential PET-MAD (72 atoms): 396 s on 16 vCPUs (Intel Xeon).", "a search for a step's saddles with the learned potential PET-MAD (72 atoms): 781 s on 16 vCPUs (AMD EPYC).", "rev-vdW-DF2 search for a saddle and its ends in our DFT code, with the learned potential PET-MAD choosing the steps, 2 runs (72 atoms): 362 to 913 s each on 16 vCPUs (AMD EPYC, Intel Xeon).", "rev-vdW-DF2 relaxation of a slab in our DFT code (64 atoms): 33 s on 16 vCPUs (AMD EPYC).", "rev-vdW-DF2 single point on a slab in our DFT code, with a search for lower electronic states, 3 runs (64 to 72 atoms): 61 to 859 s each on 16 vCPUs (AMD EPYC, Intel Xeon).", "r²SCAN+rVV10 single point on a slab in our DFT code, with a search for lower electronic states, 2 runs (64 to 72 atoms): 156 to 368 s each on 16 vCPUs (AMD EPYC, Intel Xeon).", "optB88-vdW single point on a slab in our DFT code, with a search for lower electronic states, 2 runs (64 to 72 atoms): 51 to 74 s each on 16 vCPUs (AMD EPYC).", "RPBE single point on a slab in our DFT code, with a search for lower electronic states, 2 runs (64 to 72 atoms): 42 to 47 s each on 16 vCPUs (AMD EPYC).", "searches for saddles and their ends with a learned potential, and not DFT (72 atoms): 17 s on one shared H100.", "rev-vdW-DF2 force constants of an adsorbate by finite differences in our DFT code, 2 runs (72 atoms): 236 to 378 s each on 16 vCPUs (AMD EPYC)."]}